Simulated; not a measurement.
{"formula": "MnFeGe", "space_group": "P-3m1", "property": "phonon-limited electrical resistivity", "method": {"name": "An attempt at harmonic phonons and their coupling to each spin's electrons by linear response in PBEsol, without spin–orbit coupling, and then at the Boltzmann equation with the spins held as they came out, whose result our own script scales to the converged plasma energies", "program": "dft"}, "notes": ["Magnons and disorder of the spins are left out. They add to the resistivity and mix the two spins' currents, the more so the nearer the ordering temperature is, which isn't calculated here.", "These numbers are for spins that are held in order, which can itself make directions differ. If the real crystal orders only below 300 K, or not at all, then at 300 K its current isn't polarised, and any disordered moments may scatter more than the phonons do.", "It's in PBEsol since the DFT code's linear response in r²SCAN doesn't take magnets.", "The remaining notes are on the crystal's structure and ground state.", "r²SCAN puts the magnetic metals Cr, Fe and Co too low in energy beside many of their compounds, so one that has been made can seem unstable, most of all where that element is among its competing phases.", "r²SCAN can give a metal moments that are too large, or that the real one lacks, and can choose the wrong order.", "r²SCAN's large moments on Mn made several metals' volumes over 5% too large in our tests."], "caution": "Some of these results are doubtful; see the notes after them.", "values": {"resistivity_300K_microohm_cm": null}, "structure": {"cell": {"a": 4.132, "c": 5.325}, "sites": [["Mn", "1a", 0, 0, 0], ["Mn", "1b", 0, 0, 0.5], ["Fe", "2d", "1/3", "2/3", 0.2014], ["Ge", "2d", "1/3", "2/3", 0.7387]], "relaxed_in": "r²SCAN", "starting_structure": "a calculated one from the Open Quantum Materials Database"}, "ground_state": {"method": "r²SCAN", "program": "dft", "energy_above_hull_meV_per_atom": 97, "magnetic_order": "ferrimagnetic"}, "notes_on_the_results": {"notes": ["No value is given. PBEsol loses or turns 55% of its moments, so the response would be of another state than the ground state's. Either state may be the real one.", "The run's numbers follow all the same. They may be far off.", "The DFT code relaxed the crystal again in PBEsol, starting from the ground state's magnetic order, where its volume is 13.0% smaller, its cell's proportions change by 4% and its atoms move by up to 0.23 Å. The moments within its atoms' spheres are 58% below the ground state's, and its net moment is 1.03 μB per formula unit, against the ground state's 1.67. Linear response gave its harmonic phonons and their coupling to each spin's electrons, on a mesh that stands for a supercell 12 Å wide.", "With the spins held as they came out, the Boltzmann equation gives a perfect crystal 235 μΩ cm from phonons at 300 K, as the inverse of its mean conductivity. It is 233 in the plane of a and b, and 240 along c. The mean free path, weighted by the current, is 1.39 nm. That is so short that a real crystal's resistivity would begin to saturate.", "Carriers, in PBEsol: those of the majority spin have a plasma energy of 2.29 eV and 0.80 states per eV per atom, with λ = 1.67 and λ_tr = 1.64. Those of the minority have a plasma energy of 0.47 eV and 0.092 states per eV per atom, with λ = 0.18 and λ_tr = 0.18. λ_tr counts each collision by how much it turns the current.", "By Ziman's formula, each spin's conductivity goes as its plasma energy squared over λ_tr. If only phonons scatter, and no collision flips a spin, the current's spin polarisation is then +44% in the mean over directions, and runs from +41% to +51% with the direction.", "By Drude's formula, the resistivity is scaled from the plasma energies on the Fermi surface's mesh to the converged ones. On half as many points along each axis of that mesh, it differs by up to 9%. For a spin that carries much of the current, the density of states on the mesh for the Fermi surface is 4% above the converged one, so λ is probably about as much too high. The phonons' own mesh wasn't refined. At q = (0.5, 0, 0) and q = (0.5, 0, 0.5) in the reciprocal axes of the cell that is given, where a distortion would double the primitive cell, the phonons are merely interpolated, so an instability there could be missed.", "The remaining notes are on the crystal's structure and ground state.", "The crystal's relaxation began in space group P6_3/mmc with 6 atoms in the primitive cell, and didn't keep that symmetry.", "The crystal lies 97 meV per atom above another structure of this formula, one built by analogy with a form of MnNiGe, in space group Pnma.", "Against the structure on which the magnetic orders were first compared, the lowest one's relaxation strains the crystal by up to 1.3% and shifts atoms by up to 0.26 Å."], "on_the_method": {"known_error": "It leaves out magnons and disorder of the spins, and in our tests it gave 0.24 to 0.79 times the measured resistivities of seven magnets that are ordered at 300 K, and Fe's current a polarisation of 21%, against 77% measured in a film (arXiv:2412.20531). Those runs had passed the checks that this one failed."}}, "run_times": {"this_property": ["PBEsol single point, 2 runs (6 atoms, spin-polarised): 7 s (144 k-points) and 15 s (1,152 k-points) on 4 vCPUs (AMD EPYC).", "PBEsol relaxation, 2 runs (6 atoms, 486 k-points, spin-polarised): 11 s (2 steps) and 24 s (8 steps) on 4 vCPUs (AMD EPYC).", "PBEsol DFPT electron–phonon coupling with its ground state and Boltzmann resistivity (6 atoms, 486 k-points, 18-point q-mesh, 9,216-point fine k- and q-mesh, spin-polarised): 26 min on 60 vCPUs (Intel Xeon).", "Together these used 26 vCPU-hours."]}}